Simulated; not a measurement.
{"formula": "K3LaBi2S6", "space_group": "C2/m", "property": "refractive index and optical absorption", "method": {"name": "r²SCAN+rVV10 by independent particles, moved to HSE06's gap, without excitons, local fields, phonons or spin–orbit coupling", "program": "dft", "known_error": "In our tests on 54 crystals with direct gaps over 1.2 eV, it missed the refractive index measured below the gap by 3% on average, while Abbe numbers were about a quarter too high, and absorption near the edge was often only half the measured."}, "notes": ["If p, d or f levels of Bi form a band edge, spin–orbit coupling mixes them, which can brighten a weak or forbidden transition, though not one that parity forbids. r²SCAN+rVV10 misplaces the f levels of La, so the transitions from or to them are unreliable.", "The onsets share the error of HSE06's gap. In our tests on 56 compounds of Tl, Pb or Bi, HSE06 without spin–orbit coupling missed the measured gap by 0.5 eV on average, and was usually too wide.", "Coordinates of k are in the reciprocal axes of the conventional cell.", "The remaining notes are on the crystal's structure and ground state.", "Without spin–orbit coupling, the gap in r²SCAN+rVV10 of a compound of Pb, Bi or Po can be far wider than the real one, as it is in PbTe and Bi₂Te₃.", "With spin–orbit coupling a gap in r²SCAN+rVV10 is usually too narrow, so it needn't be nearer the real one than the gap without."], "caution": "Some of these results are doubtful; see the notes after them.", "values": {"refractive_index_at_long_wavelengths": 2.52, "electronic_permittivity": 6.34, "refractive_index_at_589_nm": 2.73, "refractive_index_at_589_nm_by_polarisation": {"perpendicular to the ab plane": 2.54, "along b": 2.81, "along a": 2.81}, "birefringence_at_long_wavelengths": 0.202, "birefringence_at_589_nm": 0.273, "abbe_number": 9.4, "onset_of_direct_absorption_at_1_per_μm_eV": 3.38, "onset_above_band_gap_eV": 0.36, "onset_of_direct_absorption_at_10_per_μm_eV": 3.45, "direct_absorption_at_589_nm_per_μm": 0, "efficiency_of_an_ideal_solar_cell_0.5_μm_thick_by_direct_absorption_percent": 1.8}, "structure": {"cell": {"a": 7.21, "b": 12.488, "c": 7.691, "beta": 108.22}, "sites": [["K", "2a", 0, 0, 0], ["K", "4g", 0, 0.3327, 0], ["La", "2d", 0, 0.5, 0.5], ["Bi", "4h", 0, 0.1667, 0.5], ["S", "4i", 0.2328, 0, 0.7137], ["S", "8j", 0.2403, 0.3307, 0.7132]], "relaxed_in": "r²SCAN+rVV10", "starting_structure": "a calculated one from the Alexandria database"}, "ground_state": {"method": "r²SCAN+rVV10", "program": "dft", "energy_above_hull_meV_per_atom": 0, "magnetic_order": "none"}, "notes_on_the_results": {"notes": ["Every transition is moved up by 0.36 eV, which makes the least direct gap 3.02 eV, as in HSE06. That is also its band gap.", "The transition across r²SCAN+rVV10's least direct gap, at the zone-boundary point k = (0, 0, 0.5), is forbidden or nearly so: its Kane energy 2|p|²/m is under 0.01 eV. The first transition at that point whose mean Kane energy is 1 eV or more lies 0.87 eV higher.", "Direct absorption that is under 1 per μm, but can still matter in a thick piece, begins at the least direct gap of 3.02 eV.", "The polarisations' onsets lie close together: their spread, from where one reaches 1 per μm to where all do, is 0.01 eV.", "Up to 10 eV, the mean ε₂, smoothed by 0.1 eV, has peaks of 3.9 at 3.6 eV, 17 at 4.3 eV, 14 at 4.8 eV and 6.7 at 7.5 eV.", "Sunlight (AM1.5G) offers 1.7 mA/cm² above the band gap of 3.02 eV, of which a film 500 nm thick on a mirror, with no reflection at its front, absorbs 0.7. With only the radiative loss of a perfect absorber with that gap, a film's efficiency would be 1.8%.", "Spin–orbit coupling, which is left out, narrows the least direct gap by 0.65 eV, and may move the onsets by as much. The Abbe number would be lower, with the edge so near to blue light. A solar cell's efficiency could be far from this one."]}, "run_times": {"this_property": ["HSE06 single point with band energies (12 atoms, 30 k-points, bands at 5 k-points): 21 s on 16 vCPUs (Intel Xeon).", "r²SCAN+rVV10 single point with independent-particle optics (12 atoms, 60 k-points, 30-point k-mesh for the optics, 123 bands, k·p interpolation between the k-points): 1.7 min on 4 vCPUs (Intel Xeon).", "r²SCAN+rVV10 single point with independent-particle optics (12 atoms, 60 k-points, 1 k-point for the optics, 38 empty bands): 46 s on 4 vCPUs (Intel Xeon).", "Together these used 15 vCPU-minutes."]}}